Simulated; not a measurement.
{"formula": "Rh2Ir2Pt", "space_group": "P-3m1", "property": "Mössbauer parameters", "of": {"nucleus": "193Ir"}, "method": {"name": "r²SCAN", "program": "dft", "known_error": "These runs use's own PAW data, which differ from the ground state's."}, "notes": ["Spin–orbit coupling is left out, which can move the gradients at and beside Ir and Pt. In our tests it moved some heavy elements' by next to nothing, and Bi's in Bi₂Se₃ by over half."], "values": {"sites": {"Ir": {"isomer_shift_mm_per_s": 0.19, "quadrupole_splitting_mm_per_s": 0.2, "Vzz_1e21_V_per_m2": 1.28, "asymmetry": 0, "Vzz_axis": "along c"}}}, "structure": {"cell": {"a": 2.725, "c": 11.086}, "sites": [["Rh", "2d", "1/3", "2/3", 0.2049], ["Ir", "2d", "1/3", "2/3", 0.5997], ["Pt", "1a", 0, 0, 0]], "relaxed_in": "r²SCAN", "starting_structure": "a calculated one from the Alexandria database"}, "ground_state": {"method": "r²SCAN", "program": "dft", "energy_above_hull_meV_per_atom": 52, "magnetic_order": "none", "kind_of_order_is_decided_in_this_method": false}, "notes_on_the_results": {"notes": ["The parameters are for atoms at rest. Velocities are for the γ ray of 73 keV. The splitting has the sign of eQVzz, for the ground level's tabulated quadrupole moment Q of +751 mb (Stone, IAEA, INDC(NDS)-0833, 2021).", "By Löwdin's projections in the DFT code, Ir's d orbitals hold 7.83 electrons, and dxy + dx²−y² − (dxz + dyz)/2 − dz² is +0.02, with z along the axis of Vzz. These counts move charge from anions to cations, so they compare only between sites with like neighbours, and to about 0.03 electron. A positive imbalance makes Vzz more positive, but uneven p orbitals, which aren't counted, often outweigh it.", "The isomer shift is against Ir metal, from the density at the nucleus by a straight line that is fitted to the measured shifts of 7 sites. So few sites make the known error itself unsure, and five of them are complex ions, which we calculated in salts of our own choice."]}, "run_times": {"this_property": ["r²SCAN single point with electric field gradients (5 atoms, 6,936 k-points): 61 s on 4 vCPUs (Intel Xeon).", "r²SCAN single point with electric field gradients on a coarser k-mesh as a check (5 atoms, 3,174 k-points): 41 s on 4 vCPUs (Intel Xeon).", "r²SCAN single point (5 atoms, 1,620 k-points): 18 s on 4 vCPUs (AMD EPYC).", "Together these used 8.0 vCPU-minutes."]}}